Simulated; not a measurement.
{"formula": "AgAuF6", "space_group": "P312", "property": "electronic permittivity and Born charges", "method": {"name": "HSE06 perturbation theory, with the ions held, on the structure from r²SCAN", "program": "dft", "known_error": "In our tests of HSE06 on 19 crystals without moments, the electronic permittivity was typically 2% from the measured one, and at worst 35% too low."}, "notes": ["The indices and the reflectance, at normal incidence, hold well below the gap and above the vibrations, and the polarisability is by Clausius and Mossotti's relation. A single permittivity is a mean over directions, and the single index and the reflectance follow from the mean electronic permittivity. The principal indices are listed lowest first, and the birefringence is their spread.", "Tensors have x along a and y in the plane of a and b, and a Born tensor is that of the atom at its site's listed position, with a row for each direction of the field.", "The structure's stability wasn't tested in HSE06.", "The values leave out spin–orbit coupling.", "The remaining notes are on the crystal's structure and ground state.", "r²SCAN puts Cu's and Ag's filled d levels too high, so such a compound's gap is typically 1 to 2 eV too narrow, and can close."], "caution": "Some of these results are doubtful; see the notes after them.", "values": {"electronic_permittivity": 6.22, "refractive_index": 2.49, "principal_refractive_indices": [2.356, 2.356, 2.751], "birefringence": 0.395, "reflectance_below_the_gap": 0.183, "electronic_polarisability_Å3_per_formula_unit": 17.8, "electronic_permittivity_tensor": [[5.55, 0, 0], [0, 5.55, 0], [0, 0, 7.57]], "born_charges_e": [{"site": "Ag", "mean": 0.92, "tensor": [[0.86, 0, 0], [0, 0.86, 0], [0, 0, 1.05]]}, {"site": "Au", "mean": 3.03, "tensor": [[3.08, 0, 0], [0, 3.08, 0], [0, 0, 2.93]]}, {"site": "F", "mean": -0.66, "tensor": [[-0.6, -0.64, -0.45], [-0.68, -0.71, -0.29], [-0.64, -0.51, -0.66]]}]}, "structure": {"cell": {"a": 5.133, "c": 5.146}, "sites": [["Ag", "1a", 0, 0, 0], ["Au", "1d", "1/3", "2/3", 0.5], ["F", "6l", 0.0303, 0.3598, 0.2741]], "relaxed_in": "r²SCAN", "starting_structure": "a calculated one from the Alexandria database"}, "ground_state": {"method": "r²SCAN", "program": "dft", "energy_above_hull_meV_per_atom": 0, "magnetic_order": "none"}, "notes_on_the_results": {"notes": ["Where the gap without exact exchange is narrow or closed, as it is here, HSE06's electronic permittivity can be far off."]}, "run_times": {"this_property": ["HSE06 single point (8 atoms, 81 k-points): 15 s on 16 vCPUs (AMD EPYC).", "HSE06 DFPT permittivity and Born charges with their ground state (8 atoms, 81 k-points, further k-points of its own for the field's response): 1.7 min on 16 vCPUs (AMD EPYC).", "Together these used 31 vCPU-minutes."]}}